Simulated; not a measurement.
{"formula": "Ag3PO4", "space_group": "P-43n", "property": "a calculation that gave no result", "of": "the paramagnet's gap, local moments and mass enhancement, from its d electrons' repulsion", "method": {"name": "DFT+DMFT, starting from the crystal as relaxed in r²SCAN", "program": "Quantum ESPRESSO 7.5", "settings": {"double_counting": "following", "bands": "pbesol", "kelvin": 600, "anion_u": true}, "in_general": "Dynamical mean-field theory solves open d shells' density–density repulsion by quantum Monte Carlo, without magnetic order, spin–orbit coupling or correlations between atoms. It starts from DFT, with a fixed U lowering anions' p levels. U is from linear response (±0.5 eV), and J 70% of the atom's. Gaps are mostly within 1 eV of measurement (Fe₂O₃'s is nearly doubled), γ within about threefold. Some Mott insulators stay metallic. This calculation starts from PBEsol's bands. In our tests its gaps on r²SCAN's and PBEsol's bands differed by up to about 0.8 eV, either way. On r²SCAN's its γ was lower in 9 of 10 metals, typically by 15%, and so further below measurement in 8. On r²SCAN's bands over a third of the high-spin oxides of Mn, Fe and Co didn't settle, and so got no values. On PBEsol's, the fluoride MnF₂'s gap is 2 to 4 eV too narrow. Quantum ESPRESSO gives the bands and U. TRIQS gives the orbitals and lattice sums, and w2dynamics the Monte Carlo, which TRIQS repeats. Our own scripts run the loop, fit the self-energy, and derive gaps, masses and γ."}, "notes": ["Its times may leave out other runs that it had begun."], "structure": {"cell": {"a": 6.019}, "sites": [["Ag", "6c", 0.25, 0.5, 0], ["P", "2a", 0, 0, 0], ["O", "8e", 0.1488, 0.1488, 0.1488]], "relaxed_in": "r²SCAN", "starting_structure": "a measured one from the Crystallography Open Database"}, "notes_on_the_results": {"notes": ["In PBEsol without spin, the d shell of Ag has under 0.25 states in the nearest 1.5 eV of the filled bands or of the empty ones. That is this method's cut-off, so it finds no open shell to correlate."]}, "run_times": {"this_calculation": ["Quantum ESPRESSO, PBEsol ground state with its orbital projections (16 atoms): 14 s on 16 vCPUs (AMD EPYC)."]}}